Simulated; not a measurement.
{"material": "Ge₀.₉₀₆₂₅Sn₀.₀₉₃₇₅/Si₀.₁₈₇₅Ge₀.₈₁₂₅ on Ge(001)", "family": "junctions of silicon, germanium and tin", "design": {"substrate": "Ge", "face": "001", "first": "Ge0.90625Sn0.09375", "second": "Si0.1875Ge0.8125"}, "junction": "Ge₀.₉₀₆₂₅Sn₀.₀₉₃₇₅/Si₀.₁₈₇₅Ge₀.₈₁₂₅ on Ge(001)", "substrate": "Ge", "face": "001", "method": "VASP. Each layer is strained to the substrate's lattice and relaxed in r²SCAN+rVV10. Its band edges are HSE06's, plus the shift that spin–orbit coupling gives the valence edge in r²SCAN. A superlattice of the two, relaxed in r²SCAN, lines them up. An alloy's conduction edge is the centre of its lowest unfolded valley. Its valence edge comes from the centre of its cell's three top levels, split again by the standard three-band formula, with its parents' calculated splitting under this strain and the cell's own strength of spin–orbit coupling.", "check_against_measurements": {"summary": "Against 19 measured junctions on (001), the barrier for holes missed by 0.10 eV on average, which passed narrowly. Most were measured by only one laboratory each, 17 have pure silicon as one side, and only three differ in tin, by up to 10%. The four barriers for electrons all join silicon to alloys with at most 35% germanium, so those in germanium-rich or tin alloys are unchecked, as are junctions of germanium with its tin alloys, the (110) face and the gaps.", "properties": {"barrier for holes": {"bar": "met", "least_change_taken_as_resolved": "0.2 eV"}, "barrier for electrons": {"bar": "missed, with only four measured junctions against the six needed, though those were 0.05 eV off on average", "least_change_taken_as_resolved": "0.2 eV"}}}, "limits": "The atoms are at rest and the interfaces abrupt. Each layer is taken as coherent and uniform, whether or not it could be grown so. This method's gaps are mostly too small, by up to about 0.3 eV in cubic III–V compounds, 0.5 in cubic II–VI ones and 0.9 in ZnO, so it can close a narrow gap that is really open. Against the centre of the top levels in cells of 256 atoms, in r²SCAN without spin–orbit coupling, an alloy's valence edge was mostly within 0.04 eV, but up to 0.12 too low in alloys of very unlike anions, whose highest, partly localised level lay up to 0.18 above it. The small cell also mixes the valleys, so the conduction edge can lie 0.3 eV above the cell's lowest level, and is then uncertain by about 0.1.", "definition": "A barrier is the step in energy that a carrier meets in passing from the first layer into the second, as the mean of the superlattice's two interfaces. For electrons it is the second layer's conduction edge less the first's, and for holes the first layer's valence edge less the second's.", "barriers_eV": {"HSE06": {"electrons": 0.049, "holes": 0.258}, "HSE06 with spin–orbit coupling": {"electrons": 0.049, "holes": 0.316}}, "alignment_as_calculated": "of type I, with both carriers in the first layer, though its smaller barrier is near enough to zero for the method's error to change the type", "first_layer": {"material": "Ge0.90625Sn0.09375", "cell": "one special quasirandom structure of 32 atoms", "unstrained_a_by_Vegards_law_A": 5.733, "mean_strain_in_plane_percent": -1.45, "strain_along_growth_axis_percent": 1.27, "mean_tensile_stress_in_plane_GPa": -2.1, "mean_bond_lengths_A": {"Ge–Ge": 2.448, "Ge–Sn": 2.568, "Sn–Sn": 2.7}, "band_gap_eV": {"HSE06": 0.573, "HSE06 with spin–orbit coupling": 0.459}, "HSE06_valleys_above_conduction_edge_eV": {"L": [0.03, 0.0, 0.01, 0.01], "Γ": [0.01], "Δ": [0.21, 0.21, 0.43], "X": [0.38, 0.34, 0.55]}, "splitting_of_top_two_valence_bands_from_its_parents_under_this_strain_eV": 0.112, "small_cells_own_highest_level_above_the_valence_edge_eV": 0.022, "structure_before_relaxing": {"cell_A": [[7.99, 0.0, 0.0], [0.0, 7.99, 0.0], [0.0, 0.0, 11.624]], "symbols": ["Ge", "Ge", "Ge", "Ge", "Ge", "Ge", "Ge", "Ge", "Ge", "Ge", "Ge", "Ge", "Ge", "Ge", "Ge", "Ge", "Ge", "Ge", "Ge", "Ge", "Ge", "Ge", "Sn", "Ge", "Ge", "Ge", "Ge", "Ge", "Ge", "Sn", "Ge", "Sn"], "positions_A": [[0.0, 0.0, 0.727], [1.998, 0.0, 2.18], [1.998, 1.998, 3.633], [0.0, 1.998, 5.086], [0.0, 0.0, 6.539], [1.998, 0.0, 7.992], [1.998, 1.998, 9.445], [0.0, 1.998, 10.898], [0.0, 3.995, 0.727], [1.998, 3.995, 2.18], [1.998, 5.993, 3.633], [0.0, 5.993, 5.086], [0.0, 3.995, 6.539], [1.998, 3.995, 7.992], [1.998, 5.993, 9.445], [0.0, 5.993, 10.898], [3.995, 0.0, 0.727], [5.993, 0.0, 2.18], [5.993, 1.998, 3.633], [3.995, 1.998, 5.086], [3.995, 0.0, 6.539], [5.993, 0.0, 7.992], [5.993, 1.998, 9.445], [3.995, 1.998, 10.898], [3.995, 3.995, 0.727], [5.993, 3.995, 2.18], [5.993, 5.993, 3.633], [3.995, 5.993, 5.086], [3.995, 3.995, 6.539], [5.993, 3.995, 7.992], [5.993, 5.993, 9.445], [3.995, 5.993, 10.898]]}, "structure_after_relaxing": {"cell_A": [[7.99, 0.0, 0.0], [0.0, 7.99, 0.0], [0.0, 0.0, 11.611]], "symbols": ["Ge", "Ge", "Ge", "Ge", "Ge", "Ge", "Ge", "Ge", "Ge", "Ge", "Ge", "Ge", "Ge", "Ge", "Ge", "Ge", "Ge", "Ge", "Ge", "Ge", "Ge", "Ge", "Sn", "Ge", "Ge", "Ge", "Ge", "Ge", "Ge", "Sn", "Ge", "Sn"], "positions_A": [[0.034, -0.014, 0.767], [1.982, -0.003, 2.222], [1.981, 1.98, 3.624], [0.018, 1.978, 5.052], [0.019, 0.001, 6.487], [1.981, 0.016, 7.964], [1.992, 1.996, 9.448], [0.098, 1.989, 10.991], [0.018, 4.016, 0.749], [1.982, 3.998, 2.224], [1.996, 6.009, 3.609], [0.031, 6.006, 5.037], [0.1, 3.988, 6.407], [1.977, 3.974, 7.952], [1.918, 5.988, 9.347], [0.026, 6.012, 10.893], [3.966, 0.062, 0.85], [6.01, 0.014, 2.203], [6.01, 1.996, 3.65], [3.977, 1.978, 5.053], [3.978, -0.017, 6.511], [6.011, -0.051, 7.885], [5.983, 1.92, 9.528], [3.885, 1.984, 11.004], [3.98, 3.933, 0.831], [6.01, 3.98, 2.203], [5.993, 5.992, 3.631], [3.962, 6.007, 5.036], [3.887, 4.004, 6.428], [6.003, 4.058, 7.879], [6.089, 6.085, 9.421], [3.986, 6.006, 10.897]]}}, "second_layer": {"material": "Si0.1875Ge0.8125", "cell": "one special quasirandom structure of 32 atoms", "unstrained_a_by_Vegards_law_A": 5.609, "mean_strain_in_plane_percent": 0.73, "strain_along_growth_axis_percent": -0.67, "mean_tensile_stress_in_plane_GPa": 1.2, "mean_bond_lengths_A": {"Ge–Ge": 2.45, "Si–Ge": 2.412, "Si–Si": 2.372}, "band_gap_eV": {"HSE06": 0.881, "HSE06 with spin–orbit coupling": 0.824}, "HSE06_valleys_above_conduction_edge_eV": {"Δ": [0.15, 0.15, 0.0], "L": [0.05, 0.06, 0.06, 0.05], "X": [0.27, 0.25, 0.14], "Γ": [0.44]}, "splitting_of_top_two_valence_bands_from_its_parents_under_this_strain_eV": 0.071, "small_cells_own_highest_level_above_the_valence_edge_eV": 0.003, "structure_before_relaxing": {"cell_A": [[7.99, 0.0, 0.0], [0.0, 7.99, 0.0], [0.0, 0.0, 11.141]], "symbols": ["Ge", "Ge", "Si", "Ge", "Si", "Ge", "Ge", "Ge", "Ge", "Ge", "Ge", "Ge", "Si", "Ge", "Ge", "Ge", "Ge", "Si", "Ge", "Ge", "Ge", "Ge", "Ge", "Ge", "Ge", "Ge", "Si", "Ge", "Ge", "Si", "Ge", "Ge"], "positions_A": [[0.0, 0.0, 0.696], [1.998, 0.0, 2.089], [1.998, 1.998, 3.482], [0.0, 1.998, 4.874], [0.0, 0.0, 6.267], [1.998, 0.0, 7.66], [1.998, 1.998, 9.052], [0.0, 1.998, 10.445], [0.0, 3.995, 0.696], [1.998, 3.995, 2.089], [1.998, 5.993, 3.482], [0.0, 5.993, 4.874], [0.0, 3.995, 6.267], [1.998, 3.995, 7.66], [1.998, 5.993, 9.052], [0.0, 5.993, 10.445], [3.995, 0.0, 0.696], [5.993, 0.0, 2.089], [5.993, 1.998, 3.482], [3.995, 1.998, 4.874], [3.995, 0.0, 6.267], [5.993, 0.0, 7.66], [5.993, 1.998, 9.052], [3.995, 1.998, 10.445], [3.995, 3.995, 0.696], [5.993, 3.995, 2.089], [5.993, 5.993, 3.482], [3.995, 5.993, 4.874], [3.995, 3.995, 6.267], [5.993, 3.995, 7.66], [5.993, 5.993, 9.052], [3.995, 5.993, 10.445]]}, "structure_after_relaxing": {"cell_A": [[7.99, 0.0, 0.0], [0.0, 7.99, 0.0], [0.0, 0.0, 11.143]], "symbols": ["Ge", "Ge", "Si", "Ge", "Si", "Ge", "Ge", "Ge", "Ge", "Ge", "Ge", "Ge", "Si", "Ge", "Ge", "Ge", "Ge", "Si", "Ge", "Ge", "Ge", "Ge", "Ge", "Ge", "Ge", "Ge", "Si", "Ge", "Ge", "Si", "Ge", "Ge"], "positions_A": [[-0.031, -0.001, 0.726], [1.993, 0.026, 2.118], [1.989, 2.001, 3.501], [0.019, 1.998, 4.898], [-0.001, 0.001, 6.255], [1.969, -0.005, 7.632], [1.989, 1.993, 9.048], [-0.013, 1.997, 10.454], [-0.0, 3.995, 0.709], [1.993, 3.968, 2.119], [1.988, 5.989, 3.502], [-0.036, 5.994, 4.898], [-0.029, 3.995, 6.27], [1.97, 4.0, 7.633], [1.99, 5.997, 9.048], [-0.004, 5.992, 10.453], [4.026, -0.001, 0.724], [5.997, -0.026, 2.117], [6.001, 1.971, 3.472], [3.976, 1.999, 4.852], [3.995, 0.001, 6.255], [6.021, 0.005, 7.632], [6.002, 2.025, 9.019], [4.008, 1.997, 10.44], [3.995, 3.995, 0.708], [5.997, 4.022, 2.118], [6.001, 6.019, 3.474], [4.029, 5.993, 4.852], [4.026, 3.995, 6.271], [6.02, 3.991, 7.632], [6.002, 5.966, 9.019], [4.0, 5.992, 10.44]]}}, "superlattice_before_relaxing": {"cell_A": [[7.99, 0.0, 0.0], [0.0, 7.99, 0.0], [0.0, 0.0, 34.131]], "symbols": ["Ge", "Ge", "Ge", "Ge", "Ge", "Ge", "Ge", "Ge", "Ge", "Ge", "Ge", "Ge", "Ge", "Ge", "Ge", "Ge", "Ge", "Ge", "Ge", "Ge", "Ge", "Ge", "Sn", "Ge", "Ge", "Ge", "Ge", "Ge", "Ge", "Sn", "Ge", "Sn", "Ge", "Ge", "Ge", "Ge", "Ge", "Ge", "Ge", "Ge", "Ge", "Ge", "Ge", "Ge", "Ge", "Ge", "Ge", "Ge", "Ge", "Ge", "Si", "Ge", "Si", "Ge", "Ge", "Ge", "Ge", "Ge", "Ge", "Ge", "Si", "Ge", "Ge", "Ge", "Ge", "Si", "Ge", "Ge", "Ge", "Ge", "Ge", "Ge", "Ge", "Ge", "Si", "Ge", "Ge", "Si", "Ge", "Ge", "Ge", "Ge", "Si", "Ge", "Ge", "Ge", "Ge", "Ge", "Ge", "Si", "Ge", "Ge", "Ge", "Ge", "Si", "Ge"], "positions_A": [[0.034, 7.976, 0.767], [1.982, 7.987, 2.222], [1.981, 1.98, 3.624], [0.018, 1.978, 5.052], [0.019, 0.001, 6.487], [1.981, 0.016, 7.964], [1.992, 1.996, 9.448], [0.098, 1.989, 10.991], [0.018, 4.016, 0.749], [1.982, 3.998, 2.224], [1.996, 6.009, 3.609], [0.031, 6.006, 5.037], [0.1, 3.988, 6.407], [1.977, 3.974, 7.952], [1.918, 5.988, 9.347], [0.026, 6.012, 10.893], [3.966, 0.062, 0.85], [6.01, 0.014, 2.203], [6.01, 1.996, 3.65], [3.977, 1.978, 5.053], [3.978, 7.974, 6.511], [6.011, 7.939, 7.885], [5.983, 1.92, 9.528], [3.885, 1.984, 11.004], [3.98, 3.933, 0.831], [6.01, 3.98, 2.203], [5.993, 5.992, 3.631], [3.962, 6.007, 5.036], [3.887, 4.004, 6.428], [6.003, 4.058, 7.879], [6.089, 6.085, 9.421], [3.986, 6.006, 10.897], [0.034, 7.976, 12.378], [1.982, 7.987, 13.833], [1.981, 1.98, 15.235], [0.018, 1.978, 16.663], [0.018, 4.016, 12.36], [1.982, 3.998, 13.836], [1.996, 6.009, 15.22], [0.031, 6.006, 16.648], [3.966, 0.062, 12.461], [6.01, 0.014, 13.814], [6.01, 1.996, 15.261], [3.977, 1.978, 16.664], [3.98, 3.933, 12.442], [6.01, 3.98, 13.815], [5.993, 5.992, 15.242], [3.962, 6.007, 16.647], [7.959, 7.989, 18.143], [1.993, 0.026, 19.535], [1.989, 2.001, 20.918], [0.019, 1.998, 22.315], [7.989, 0.001, 23.672], [1.969, 7.986, 25.049], [1.989, 1.993, 26.465], [7.977, 1.997, 27.871], [7.99, 3.995, 18.126], [1.993, 3.968, 19.536], [1.988, 5.989, 20.918], [7.955, 5.994, 22.315], [7.961, 3.995, 23.687], [1.97, 4.0, 25.05], [1.99, 5.997, 26.465], [7.987, 5.992, 27.87], [4.026, 7.989, 18.141], [5.997, 7.965, 19.534], [6.001, 1.971, 20.889], [3.976, 1.999, 22.268], [3.995, 0.001, 23.672], [6.021, 0.005, 25.049], [6.002, 2.025, 26.436], [4.008, 1.997, 27.857], [3.995, 3.995, 18.125], [5.997, 4.022, 19.535], [6.001, 6.019, 20.891], [4.029, 5.993, 22.269], [4.026, 3.995, 23.688], [6.02, 3.991, 25.049], [6.002, 5.966, 26.435], [4.0, 5.992, 27.856], [7.959, 7.989, 29.286], [1.993, 0.026, 30.678], [1.989, 2.001, 32.061], [0.019, 1.998, 33.458], [7.99, 3.995, 29.269], [1.993, 3.968, 30.679], [1.988, 5.989, 32.061], [7.955, 5.994, 33.458], [4.026, 7.989, 29.284], [5.997, 7.965, 30.677], [6.001, 1.971, 32.032], [3.976, 1.999, 33.411], [3.995, 3.995, 29.268], [5.997, 4.022, 30.678], [6.001, 6.019, 32.034], [4.029, 5.993, 33.412]]}, "superlattice_after_relaxing": {"cell_A": [[7.99, 0.0, 0.0], [0.0, 7.99, 0.0], [0.0, 0.0, 34.131]], "symbols": ["Ge", "Ge", "Ge", "Ge", "Ge", "Ge", "Ge", "Ge", "Ge", "Ge", "Ge", "Ge", "Ge", "Ge", "Ge", "Ge", "Ge", "Ge", "Ge", "Ge", "Ge", "Ge", "Sn", "Ge", "Ge", "Ge", "Ge", "Ge", "Ge", "Sn", "Ge", "Sn", "Ge", "Ge", "Ge", "Ge", "Ge", "Ge", "Ge", "Ge", "Ge", "Ge", "Ge", "Ge", "Ge", "Ge", "Ge", "Ge", "Ge", "Ge", "Si", "Ge", "Si", "Ge", "Ge", "Ge", "Ge", "Ge", "Ge", "Ge", "Si", "Ge", "Ge", "Ge", "Ge", "Si", "Ge", "Ge", "Ge", "Ge", "Ge", "Ge", "Ge", "Ge", "Si", "Ge", "Ge", "Si", "Ge", "Ge", "Ge", "Ge", "Si", "Ge", "Ge", "Ge", "Ge", "Ge", "Ge", "Si", "Ge", "Ge", "Ge", "Ge", "Si", "Ge"], "positions_A": [[-0.016, 7.993, 0.763], [2.002, 7.987, 2.137], [2.011, 1.971, 3.572], [0.027, 1.974, 5.001], [0.023, 0.008, 6.465], [1.977, 0.016, 7.958], [1.988, 1.995, 9.444], [0.103, 1.986, 10.998], [-0.011, 3.992, 0.768], [2.002, 3.996, 2.174], [1.997, 6.016, 3.561], [0.042, 6.008, 5.019], [0.105, 3.979, 6.381], [1.972, 3.971, 7.944], [1.914, 5.987, 9.339], [0.031, 6.014, 10.895], [4.012, -0.001, 0.757], [5.989, 0.002, 2.208], [5.982, 1.995, 3.637], [3.969, 1.975, 5.053], [3.973, 7.971, 6.507], [6.014, 7.943, 7.876], [5.98, 1.919, 9.534], [3.873, 1.979, 11.011], [4.008, 3.995, 0.762], [5.989, 3.989, 2.208], [5.99, 5.99, 3.639], [3.95, 6.009, 5.023], [3.881, 4.006, 6.42], [6.006, 4.055, 7.867], [6.091, 6.086, 9.418], [3.979, 6.008, 10.896], [0.047, 7.973, 12.393], [1.976, 7.984, 13.897], [1.973, 2.002, 15.29], [-0.018, 1.995, 16.706], [0.024, 4.019, 12.364], [1.978, 4.004, 13.861], [1.996, 5.99, 15.292], [-0.016, 5.996, 16.677], [3.945, 0.058, 12.48], [6.009, 0.015, 13.802], [6.018, 1.996, 15.244], [4.013, 1.994, 16.667], [3.969, 3.933, 12.446], [6.009, 3.98, 13.803], [5.99, 5.994, 15.223], [4.008, 5.996, 16.683], [7.957, 7.983, 18.118], [1.993, 0.025, 19.515], [1.988, 2.004, 20.897], [0.022, 1.999, 22.305], [7.992, 0.001, 23.665], [1.967, 7.987, 25.051], [1.988, 1.993, 26.474], [7.979, 1.997, 27.892], [7.978, 4.002, 18.095], [1.993, 3.97, 19.501], [1.992, 5.986, 20.901], [7.956, 5.994, 22.304], [7.962, 3.996, 23.682], [1.968, 4.0, 25.054], [1.989, 5.998, 26.473], [7.989, 5.992, 27.891], [4.027, 7.994, 18.115], [5.996, 7.965, 19.515], [6.003, 1.97, 20.876], [3.975, 2.0, 22.258], [3.995, 0.003, 23.669], [6.025, 0.006, 25.049], [6.008, 2.027, 26.442], [4.011, 1.997, 27.865], [4.006, 3.991, 18.091], [5.996, 4.024, 19.52], [5.999, 6.021, 20.879], [4.029, 5.993, 22.263], [4.027, 3.995, 23.687], [6.025, 3.991, 25.049], [6.008, 5.965, 26.441], [4.003, 5.992, 27.863], [7.959, 7.989, 29.315], [2.003, 0.026, 30.701], [2.002, 1.994, 32.097], [0.016, 1.995, 33.469], [7.995, 3.995, 29.3], [2.004, 3.968, 30.713], [2.001, 5.995, 32.099], [7.953, 5.995, 33.474], [4.031, 7.989, 29.296], [5.991, 7.964, 30.706], [5.992, 1.973, 32.061], [3.982, 1.995, 33.472], [3.996, 3.995, 29.28], [5.991, 4.023, 30.7], [5.993, 6.016, 32.065], [4.036, 5.995, 33.472]]}, "run_times": ["r²SCAN+rVV10 relaxation of a strained layer in VASP, 2 runs (32 atoms): 1,365 to 2,381 s each on 16 vCPUs (AMD EPYC).", "r²SCAN and HSE06 levels of a strained layer in VASP, 2 runs (32 atoms): 2,343 to 4,188 s each on 16 vCPUs (AMD EPYC, Intel Xeon).", "r²SCAN levels of a strained layer, without and with spin–orbit coupling, in VASP, 2 runs (32 atoms): 790 to 821 s each on 16 vCPUs (AMD EPYC, Intel Xeon).", "r²SCAN relaxation of the superlattice in VASP (96 atoms): 2,579 s on 60 vCPUs (AMD EPYC)."]}